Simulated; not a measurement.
{"formula": "SrMnRhGe2", "space_group": "I-4m2", "property": "band gap", "method": {"name": "HSE06, without phonons or spin–orbit coupling", "program": "dft", "known_error": "In our tests HSE06 closed several narrow gaps, of up to 0.3 eV, and an optical one of 0.75 eV. A zero can also be false where the real crystal has a lower symmetry."}, "notes": ["The remaining notes are on the crystal's structure and ground state.", "r²SCAN can give a metal moments that are too large, or that the real one lacks, and can choose the wrong order."], "caution": "The crystal's structure or ground state is in some doubt; see the notes after the results.", "values": {"band_gap_eV": 0.0}, "structure": {"cell": {"a": 4.173, "c": 11.057}, "sites": [["Sr", "2a", 0, 0, 0], ["Mn", "2c", 0, 0.5, 0.25], ["Rh", "2d", 0, 0.5, 0.75], ["Ge", "4e", 0, 0, 0.374]], "relaxed_in": "r²SCAN", "starting_structure": "a calculated one from the Alexandria database"}, "ground_state": {"method": "r²SCAN", "program": "dft", "energy_above_hull_meV_per_atom": 53, "band_gap_eV": 0.0, "magnetic_order": "antiferromagnetic"}, "notes_on_the_results": {"notes": ["The remaining notes are on the crystal's structure and ground state.", "In its magnetic order, a distortion shifts atoms by up to 0.03 Å, which is averaged out in the structure that is given."]}, "run_times": {"this_property": ["HSE06 single point with band energies (20 atoms, 54 k-points, bands at 8 k-points, spin-polarised): 1.9 min on 32 vCPUs (AMD EPYC).", "HSE06 single point (20 atoms, 54 k-points, spin-polarised): 65 s on 32 vCPUs (AMD EPYC).", "Together these used 94 vCPU-minutes."]}}